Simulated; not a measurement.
{"formula": "Li3Ce3PaS8", "space_group": "R-3m", "property": "refractive index and optical absorption", "method": {"name": "r²SCAN by independent particles, moved to HSE06's gap, without excitons, local fields, phonons or spin–orbit coupling", "program": "dft", "known_error": "We have no test on magnets, and in our tests on 54 other crystals with direct gaps over 1.2 eV, it missed the refractive index measured below the gap by 3% on average."}, "notes": ["Spin–orbit coupling, which is left out, splits a partly filled f shell, and may change the gap and this spectrum markedly.", "The onsets share the error of HSE06's gap. We have no test on such magnets, and in our tests on four magnetic dioxides of actinides HSE06 missed the measured gap by 0.3 eV on average.", "The remaining notes are on the crystal's structure and ground state.", "Few compounds of Pa have been made, so a missing competing phase is likelier than usual.", "r²SCAN leaves the 4f electron of trivalent Ce at the Fermi level, which can make an insulator a metal. A partly filled 4f shell has several states in r²SCAN, and a calculation can end in one that is up to 0.1 eV per atom above the lowest.", "A partly filled 5f shell has several states in r²SCAN, and a calculation can end in one that is up to 0.1 eV per atom above the lowest, with another gap and another ranking of the magnetic orders.", "r²SCAN puts the filled 5f levels of protactinium too high and the empty ones too low, so the real gap may be much wider than r²SCAN's.", "r²SCAN can choose the wrong magnetic order, or give one to a crystal that really has none."], "caution": "The crystal's structure or ground state is in some doubt; see the notes after the results.", "values": {"refractive_index_at_long_wavelengths": 2.34, "electronic_permittivity": 5.5, "refractive_index_at_589_nm": 2.19, "refractive_index_at_589_nm_by_polarisation": {"across c": 2.18, "along c": 2.22}, "birefringence_at_long_wavelengths": 0.208, "birefringence_at_589_nm": 0.04, "abbe_number": null, "onset_of_direct_absorption_at_1_per_μm_eV": 1.51, "onset_above_band_gap_eV": 0.11, "onset_of_direct_absorption_at_10_per_μm_eV": 1.63, "direct_absorption_at_589_nm_per_μm": 3.3, "efficiency_of_an_ideal_solar_cell_0.5_μm_thick_by_direct_absorption_percent": 28.4}, "structure": {"cell": {"a": 8.259, "c": 18.371}, "sites": [["Li", "9d", 0.5, 0, 0.5], ["Ce", "9e", 0.5, 0, 0], ["Pa", "3a", 0, 0, 0], ["S", "6c", 0, 0, 0.2491], ["S", "18h", 0.1586, 0.8414, 0.0823]], "relaxed_in": "r²SCAN", "starting_structure": "a calculated one from the Alexandria database"}, "ground_state": {"method": "r²SCAN", "program": "dft", "energy_above_hull_meV_per_atom": 59, "magnetic_order": "ferromagnetic", "kind_of_order_is_decided_in_this_method": false}, "notes_on_the_results": {"notes": ["Every transition is moved up by 1.09 eV, which makes the least direct gap 1.41 eV, as in HSE06. That is also its band gap, to within 0.02 eV.", "The transition across r²SCAN's least direct gap, at Γ, is weak: its Kane energy 2|p|²/m is 0.02 eV, as a mean over polarisations (0.00 across c and 0.06 along c). The first transition at that point whose mean Kane energy is 1 eV or more lies 2.80 eV higher.", "Some polarisation reaches 1 per μm at 1.43 eV, and at 1.54 eV all of them do, a spread of 0.12 eV. By axis, it is first reached at 1.54 eV across c and 1.43 eV along c.", "Up to 8 eV, the mean ε₂, smoothed by 0.1 eV, has peaks of 1.6 at 1.7 eV, 7.5 at 5.1 eV and 9.0 at 7.8 eV.", "Light of 589 nm lies above the direct gap, so the index there is the real part of a complex one, which we haven't tested and which can change fast with the wavelength. The mean index doesn't rise from 656 nm to 486, where it is 2.36 and 2.29, so it has no Abbe number.", "The mean indices, the absorption, its onsets and the efficiency are from n and k averaged over the three principal polarisations, whose permittivities are the eigenvalues of the complex tensor. The electronic permittivity is the mean of those eigenvalues in the static limit, and so needn't be the mean index squared. At 589 nm the three polarisations have indices of 2.18, 2.18 and 2.22, and coefficients 4πk/λ of 4.2, 4.2 and 1.4 per μm. Where the polarisations differ much, a real film or powder can be far from their mean, depending on its grains' size and orientation.", "Sunlight (AM1.5G) offers 32.7 mA/cm² above the band gap of 1.40 eV, of which a film 500 nm thick on a mirror, with no reflection at its front, absorbs 27.9. With only the radiative loss of a perfect absorber with that gap, a film's efficiency would be 28.4%. That is as uncertain as the absorption near the edge.", "The shift exceeds the gap that it corrects, so the strength of the absorption near the edge is uncertain. Where that absorption is strong, the index is uncertain too, even at long wavelengths. A first run for the spectrum, which isn't listed, settled in another electronic state. It was repeated from the ground state's saved density, and its time includes finding that density again. That density is from an SCF without the optical output, with a smearing of 0.05 eV, starting moments of up to 1.00 μB (the ground state's reach 1.00) and the setting mixing: {negative_modes: turned}. The listed iterations are the optical run's alone. In a magnet one shift for all transitions is crude, and those within an ion's own shell, which colour many such crystals, are missing. With Pa, spin–orbit coupling could lower the edge by anything from almost nothing to about 1.2 eV, and no value from this spectrum is corrected for that. If p, d or f levels of Pa form a band edge, spin–orbit coupling mixes them, which can brighten a weak or forbidden transition, though not one that parity forbids, and can shrink the spread between polarisations. r²SCAN misplaces the f levels of Ce and Pa, so the transitions from or to them are unreliable.", "The remaining notes are on the crystal's structure and ground state.", "The ground state's moments on protactinium are the spins alone, without the orbital moments that spin–orbit coupling brings. The real moments on protactinium, and their order, may be quite different, or they may vanish.", "The magnetic order is undecided, since the runs disagree on how the lowest states rank."]}, "run_times": {"this_property": ["HSE06 single point with band energies, 2 runs (15 atoms, 3×3×3 k-mesh, bands at 5 k-points, spin-polarised): 4.5 to 6.5 min each on 16 vCPUs.", "PBEsol+U single point, 2 runs (15 atoms, 9 k-points, spin-polarised): 9 s to 1.9 min each on 4 vCPUs (AMD EPYC).", "PBEsol+U search for the lowest filling of the orbitals (15 atoms, 9 k-points, spin-polarised, light settings): 2.2 min on 4 vCPUs (AMD EPYC).", "r²SCAN single point with independent-particle optics, 2 runs (15 atoms, 5×5×5 k-mesh, spin-polarised): 6.0 min (1 k-point for the optics, 67 empty bands) and 29 min (115 empty bands, k·p interpolation between the k-points) on 16 vCPUs (Intel Xeon).", "Together these used 13 vCPU-hours."]}}